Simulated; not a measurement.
{"formula": "Ag4ZnF7", "space_group": "C2/m", "property": "magnetocrystalline anisotropy and orbital moments", "method": {"name": "r²SCAN with spin–orbit coupling, by second variation with a local stand-in for r²SCAN's exchange–correlation kernel in the spins' response", "program": "dft", "known_error": "On 20 ferromagnetic metals in our tests, given their measured structures and orders, it had the measured easy direction for 15 and the anisotropy constant within a factor of two for 10, but another order can reverse its sign."}, "notes": ["These values belong to the calculated collinear order, which may well not be the real one, and another order would have others.", "The finest k-mesh has 2,304 points, with 96 empty bands and a smearing of 0.1 eV.", "An element's sites are numbered as they come in the structure.", "The remaining notes are on the crystal's structure and ground state.", "Without a U, r²SCAN can turn an insulating oxide or halide with moments into a metal.", "r²SCAN can give a metal moments that are too large, or that the real one lacks, and can choose the wrong order."], "caution": "The crystal's structure or ground state is in some doubt; see the notes after the results.", "structure": {"cell": {"a": 16.028, "b": 3.807, "c": 5.441, "beta": 105.18}, "sites": [["Ag", "4i", 0.3088, 0, 0.8334], ["Ag", "4i", 0.4113, 0, 0.3988], ["Zn", "2a", 0, 0, 0], ["F", "2b", 0, 0.5, 0], ["F", "4i", 0.0701, 0, 0.3663], ["F", "4i", 0.1183, 0, -0.0924], ["F", "4i", 0.2636, 0, 0.3033]], "relaxed_in": "r²SCAN", "starting_structure": "a calculated one from the Alexandria database"}, "values": {"anisotropy_constant_MJ_per_m3": null}, "ground_state": {"method": "r²SCAN", "program": "dft", "energy_above_hull_meV_per_atom": 47, "magnetic_order": "ferromagnetic", "kind_of_order_is_decided_in_this_method": false}, "notes_on_the_results": {"notes": ["None of the figures below is given as a value, since it is an oxide or a halide that comes out as a metal, which is often false and then spoils the anisotropy.", "Spin–orbit coupling is added to the collinear state by second variation. In r²SCAN the spin moments within atomic spheres are Ag1 0.16, Ag2 0.15, F3 0.06, F4 0.08 μB. The net spin moment gives μ₀M = 0.07 T.", "The easiest direction comes out as [0.21 0 1]. Spins along b cost 0.059 meV per magnetic atom more, and along [−0.82 0 1], the hardest, 0.148. The barrier between the first two is K = 0.237 MJ/m³, to within about 0.073 from the k-points and their smearing.", "Orbital moments within atomic spheres, in second variation, with the spins along [0.21 0 1] and then along b, and positive where parallel to the atom's spin: Ag1 0.042 and 0.023; Ag2 0.037 and 0.031; F4 −0.007 and −0.002 μB.", "The remaining notes are on the crystal's structure and ground state.", "The crystal's relaxation moved far from the starting structure.", "The magnetic order is undecided, since the lowest states are too close to rank with confidence.", "The ground state's Fermi level lies about 0.3 eV below a gap of about 1.1 eV, with 1 hole between them for every 12 atoms."]}, "run_times": {"this_property": ["r²SCAN single point with force-theorem magnetic anisotropy, 2 runs (12 atoms, 288 k-points, spin-polarised): 53 s and 3.2 min (2,304-point k-mesh for the non-self-consistent bands) on 16 vCPUs (AMD EPYC).", "pymatgen, Ewald sums of magnetic dipoles: 1 s on 4 vCPUs (AMD EPYC).", "Together these used 65 vCPU-minutes."]}}